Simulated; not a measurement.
{"formula": "MgNiF4", "space_group": "I4_1md", "property": "piezoelectric response", "method": {"name": "r²SCAN+U (U = 2.4 eV on Ni), from the Berry phases and stresses of strained cells, the Born charges and the vibrations at Γ, at 0 K, with those charges from Berry phases, and with the electronic permittivity in HSE06, in its magnetic order", "program": "dft", "known_error": "In our tests of r²SCAN on three crystals like wurtzite, d₃₃ was 2 to 20% from the measured one, and a soft crystal's coefficients, or those whose electrons' and atoms' parts largely cancel, can be much further off; none of those tests was on a magnet."}, "notes": ["Perturbation theory here doesn't take r²SCAN with spin, so the electronic permittivity, on which k² and g rest in part, is HSE06's. In our tests HSE06's electronic permittivity was 5% below the measured one in MnO, and 7 to 25% below PBEsol+U's in four oxides.", "The coefficients are the independent ones of one domain, in Voigt's notation, with x along a and y in the plane of a and b. e is for a held strain, and d for a free crystal. Both change sign in the inverted crystal.", "The remaining notes are on the crystal's structure and ground state.", "In our tests on five chlorides and bromides, the gap in r²SCAN with a U was up to 1.5 eV too narrow. We have tested no fluoride, whose gap may be several eV too narrow.", "r²SCAN+U can choose the wrong magnetic order, or give one to a crystal that really has none."], "caution": "Some of these results are doubtful; see the notes after them.", "values": {"largest_longitudinal_e_C_per_m2": 0.0, "largest_longitudinal_d_pC_per_N": 0.0, "largest_shear_d_pC_per_N": 0.2, "size_of_hydrostatic_d_pC_per_N": 0.1, "largest_longitudinal_g_mV_m_per_N": 1.0, "largest_thickness_coupling_k2_percent": 0.0, "largest_shear_thickness_coupling_k2_percent": 0.0, "largest_clamped_film_e31f_C_per_m2": 0.01, "largest_harvesting_figure_GPa": 0.0, "e_C_per_m2": {"e15": 0.01, "e31": -0.01, "e33": 0.0}, "d_pC_per_N": {"d15": 0.2, "d31": -0.1, "d33": 0.0}, "elastic_constants_GPa": {"C11": 228, "C12": 23.6, "C13": 80.9, "C33": 211, "C44": 50.3, "C66": 18.9}}, "structure": {"cell": {"a": 6.57, "c": 6.117}, "sites": [["Mg", "4a", 0, 0, 0], ["Ni", "4a", 0, 0, 0.4972], ["F", "8b", 0, 0.196, 0.7504], ["F", "8b", 0, 0.1982, 0.2456]], "relaxed_in": "r²SCAN+U (U = 2.4 eV on Ni)", "starting_structure": "a calculated one from the Alexandria database"}, "ground_state": {"method": "r²SCAN+U", "program": "dft", "energy_above_hull_meV_per_atom": 1, "magnetic_order": "antiferromagnetic"}, "notes_on_the_results": {"notes": ["The longitudinal e is largest in size along c, at 0.00 C/m². Of that, 0.00 comes from the electrons with the atoms held, and 0.00 from the atoms' shifts.", "A plate's most nearly longitudinal thickness vibration has a coupling k² of under 0.1%, however the plate is cut. A shear thickness vibration's k² is under 0.1% in any cut.", "In a film that its substrate holds in the plane, the transverse coefficient e₃₁,f, which is the charge on its faces for a stretch in the plane, is up to 0.01 C/m² in size, with the film's normal along (x, y, z) = (0.39, 0.39, 0.83). The harvesting figure e₃₁,f²/ε is under 0.1 GPa.", "In size, the largest longitudinal d is 0.0 pC/N, along any direction 46° from c. The largest voltage coefficient g of a plate with electrodes on its faces, which is d over the free crystal's permittivity, both along its normal, is 1.0 mV m/N, along any direction 45° from c. The largest shear coefficient of any cut is 0.2 pC/N in size, with the field along any direction normal to c, and the shear in a plane that contains the field. The hydrostatic coefficient, which is the polarisation that an equal pressure on all sides gives, is 0.1 pC/N in size. For a field along the polar axis, in whichever sense gives the larger result, the least of the three principal strain coefficients is 0.0 pC/N. That is no further from zero than its error of 0.8 pC/N, so its sign isn't settled.", "No total e here reaches 0.1 C/m², and two programs' values can differ by 0.02 C/m², so e and the figures that follow from it are rough.", "For comparison, the crystal was relaxed again and calculated wholly in PBEsol, with a U of 6.2 eV on Ni. Its volume there is 0.9% larger. Its gap on the k-mesh is then 5.41 eV. That gives a largest longitudinal e of 0.00 C/m² and d of 0.1 pC/N. That relaxation, and any run in PBEsol with phonons or Berry phases, count in this record's times, but not in its values."]}, "run_times": {"this_property": ["r²SCAN+U finite-difference Γ-point phonons with their ground state (12 atoms, 4×4×4 k-mesh, spin-polarised): 97 s on 16 vCPUs (AMD EPYC).", "r²SCAN+U single point with Berry-phase polarisation, 20 runs (12 atoms, spin-polarised): from 9 s (4×4×4 k-mesh) to 33 s (5×5×5 k-mesh) on 4 vCPUs, summing to 6.5 min.", "HSE06 single point (12 atoms, 3×3×3 k-mesh, spin-polarised): 18 s on 16 vCPUs (AMD EPYC).", "HSE06 DFPT permittivity and Born charges with their ground state (12 atoms, 3×3×3 k-mesh, further k-points of its own for the field's response, spin-polarised): 1.7 min on 16 vCPUs (AMD EPYC).", "PBEsol+U single point, 2 runs (12 atoms, spin-polarised): 12 s (4×4×4 k-mesh) and 20 s (256 k-points) on 4 vCPUs (AMD EPYC).", "PBEsol+U relaxation (12 atoms, 4×4×4 k-mesh, spin-polarised, 5 steps): 20 s on 4 vCPUs (AMD EPYC).", "PBEsol+U single point with band energies (12 atoms, 256 k-points, bands at 95 k-points, spin-polarised): 15 s on 16 vCPUs (AMD EPYC).", "PBEsol+U single point with band energies (12 atoms, 256 k-points, bands at 17 k-points, spin-polarised): 33 s on 4 vCPUs (AMD EPYC).", "PBEsol+U DFPT Γ-point phonons, permittivity and Born charges with their ground state (12 atoms, 4×4×4 k-mesh, further k-points of its own for the field's response, spin-polarised): 28 s on 16 vCPUs (AMD EPYC).", "PBEsol+U single point with Berry-phase polarisation, 5 runs (12 atoms, 5×5×5 k-mesh, spin-polarised): 16 to 24 s each on 4 vCPUs (Intel Xeon), summing to 1.7 min.", "Together these used 1.8 vCPU-hours."]}}